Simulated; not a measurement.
{"material": "perovskite BaZrO₃ with 1 Bi for Ba and 1 K for Ba in 8 formula units, in the lowest arrangement found, stress-free", "wanted": "its permittivity, soft modes and gap, as a capacitor's dielectric", "series": ["perovskite BaMO₃ with 1 Bi for Ba and 1 K for Ba in 8 formula units, in the lowest arrangement found, stress-free: M changes", "perovskite BaZrO₃ with 1 M for Ba and 1 K for Ba in 8 formula units, in the lowest arrangement found, stress-free: M changes", "perovskite BaZrO₃ with 1 Bi for Ba and 1 M for Ba in 8 formula units, in the lowest arrangement found, stress-free: M changes", "perovskite BaZrO₃ with 1 Bi for Ba in 8 formula units, made neutral, in the lowest arrangement found, stress-free: what makes it neutral changes", "perovskite AZrO₃ with 1 Bi for A and 1 K for A in 8 formula units, in the lowest arrangement found, stress-free: A changes"], "method": "Plane-wave PAW DFT in VASP 6.6.1 (a patched build, r10), at 0 K and without spin, in a neutral periodic cell, Ba₆BiKZr₈O₂₄. It has a cutoff of 600 eV, mostly the GW potentials, a correction for Pulay stress, and 8 k-points, moved a quarter of a step off Γ. The learned potential PET-MAD relaxed all 3 distinct arrangements of the added and missing atoms. It then searched for distortions from 40 shaken starts, and PBEsol relaxed its lowest 3 minima and went on from the lowest. Each functional relaxed the atoms and the lattice itself, and went on downhill wherever a vibration at Γ was unstable, alone or with a strain, whose stiffness was taken from the learned potential. So only distortions with this cell's period were tried. Force constants are by central differences: along all 117 directions in PBEsol, and along the soft and polar ones (25 in r²SCAN+rVV10 and 20 in the LDA) in the others, with PBEsol's between the rest. Optical permittivities and Born charges are by perturbation theory, which VASP doesn't have for meta-GGAs. So each permittivity that is labelled r²SCAN+rVV10 has that functional's structure and forces, but PBEsol's optical part and Born charges on that structure. For fields of 1 MV/cm, the atoms are relaxed at fixed strain under the field's forces on their zero-field Born charges, with the symmetry that the field leaves. Gaps are on a finer mesh through Γ. A hybrid's is for the r²SCAN+rVV10 structure, as PBEsol's gap there plus the hybrid's change from it on a coarse mesh. The dielectric-dependent hybrid is PBE0 with its share of exact exchange set to 1 over PBEsol's mean optical permittivity there.", "definitions": "Permittivities are relative and at fixed strain, for one domain with classical ions at 0 K, and have no part from moving walls, hopping defects or carriers. a, b and c are the conventional axes of the ideal perovskite structure, as this cell deforms them. Where it shears them, values along a, b and c are along the three perpendicular directions that lie nearest to them. A mean is a third of the trace. A numerical range is for every force constant being 0.1 eV/Å² stiffer or softer, and a permittivity is given as over a value where a direction that carries a dipole is too flat to resolve. The permittivity between two fields is the change in electric displacement over the change in field, each applied to the relaxed cell. An axis's soft mode is the lowest transverse vibration that gives at least a tenth of the ions' permittivity along it, or else the one that gives most. Where several give about a tenth, a slight change in the forces can change which that is. A negative frequency is an imaginary one. A polar distortion is one that allows a polarisation which the ions on their ideal sites wouldn't, and may be only a dopant's off-centring. Shifts are from the nearest ideal sites, less the anions' mean shift. Their polarisation has no part from the electrons, and includes that of the atoms that move around a dopant or vacancy, which isn't ferroelectricity. Space groups hold within 0.012 Å, and coordinations are Hoppe's effective ones. A cell's framework is the bonds of the cations on Zr's sites, up to 1.3 times each one's mean length. The cell counts as its phase while it keeps most of the ideal framework's bonds, gains few others, and keeps roughly its shape, so it may be tilted, distorted, or rebuilt around a dopant.", "known_errors": ["Against measurements, where the first method is judged by marks that were set beforehand. In these checks alone, a cell with any polar distortion counts as having a 1/ε of 0, since none of the measured crystals is ferroelectric.", "1/ε of zirconates, hafnates, scandates and like perovskites at room temperature, in r²SCAN+rVV10, PBEsol and the LDA: 22 values are off by a mean 10%, 13% and 11%, or with signs −2.5%, −8% and −2.3% (mark 20%). That passes.", "1/ε between undoped oxides or their axes, in r²SCAN+rVV10, PBEsol and the LDA: 20 changes are off by 23%, 24% and 26% of their mean size (mark 50%); the sign is right in 20, 20 and 20 of 20 (mark 80%). That passes. Scored again afterwards, with each polar cell's own permittivity: 20 changes are off by 24%, 26% and 26% of their mean size; the sign is right in 20, 19 and 20 of 20.", "1/ε with doping or alloying, in rutile, perovskites and MgO, where Al in rutile has only a sign, in r²SCAN+rVV10, PBEsol and the LDA: 7 changes are off by 132%, 122% and 136% of their mean size (mark 50%); the sign is right in 8, 5 and 7 of 10 (mark 80%). That misses. Scored again afterwards, with each polar cell's own permittivity: 7 changes are off by 62%, 72% and 63% of their mean size; the sign is right in 8, 6 and 7 of 10.", "The permittivity in a field has no check against measurements for such oxides.", "Undoped oxides' soft modes at room temperature, in r²SCAN+rVV10, PBEsol and the LDA: 11 values are off by a mean 17%, 27% and 15%, or with signs −14%, −27% and −9% (mark 15%). That misses.", "Undoped oxides' lattice constants at room temperature, in r²SCAN+rVV10, PBEsol and the LDA: 12 values are off by a mean 0.2%, 0.3% and 1.2%, or with signs −0.2%, −0.3% and −1.2% (mark 0.5%). That passes.", "Undoped oxides' optical permittivity, which for the first method is PBEsol's on its structure, in r²SCAN+rVV10, PBEsol and the LDA: 7 values are off by a mean 15%, 16% and 15%, or with signs 15%, 16% and 15% (mark 10%). That misses.", "Undoped oxides' gaps, mostly optical ones, in HSE06, the dielectric-dependent hybrid, r²SCAN+rVV10, PBEsol and the LDA: 18 values are off by a mean 8%, 6%, 29%, 42% and 40%, or with signs −2.6%, 3.0%, −29%, −42% and −40% (mark 10%); 11 changes are off by 38%, 20%, 38%, 48% and 43% of their mean size (mark 50%); the sign is right in 10, 11, 10, 9 and 10 of 11 (mark 80%). That passes.", "A ferroelectric cell's permittivity is that of one frozen domain. So a dopant or strain that makes it more polar can lower it here, and yet raise it at room temperature, by bringing the Curie point nearer. No such permittivity has a check against measurements.", "A finer k-mesh moved a soft mode's force constant by up to 0.1 eV/Å² in rutile, anatase and SrTiO₃, which is about 3% of a permittivity of 100, and 30% of one of 1,000. Equivalent axes can differ by as much. Four cases were repeated whole on finer meshes, which moved their gaps by under 1%.", "In the first 63 repeats in Quantum ESPRESSO, with other potentials, PBEsol's 1/ε differed by a median 3%. Soft crystals differed more: KTaO₃'s permittivity was about 330 here and 2,500 there, and BaO's 109 and 75.", "A doped cell is one arrangement, and not an average over them. So the arrangement, and the cell's shape, can decide the sign of a change, and of a trend with the share.", "The learned potential slightly favours polar forms. Of the first 135 cells that were searched again from another seed, two ended lower, by 1 and 4 meV per formula unit. "], "doubts": ["Some of these results are doubtful; see the notes after them."], "static_permittivity_along_a_b_c": {"r²SCAN+rVV10": [39.9, 41.3, 38.7], "LDA": [43.0, 41.8, 40.0]}, "mean_static_permittivity": {"r²SCAN+rVV10": 40.0, "LDA": 41.6}, "principal_static_permittivities": {"r²SCAN+rVV10": [32.6, 41.3, 46.0], "LDA": [35.0, 41.8, 48.0]}, "optical_permittivity_along_a_b_c": {"LDA": [4.94, 5.03, 4.95]}, "its_share_of_the_ions'_permittivity": {"r²SCAN+rVV10": [0.33, 0.13, 0.13], "LDA": [0.12, 0.13, 0.1]}, "gap_eV": {"r²SCAN+rVV10": 3.78, "LDA": 3.28, "HSE06": 4.8, "dielectric-dependent hybrid": 5.11}, "dielectric-dependent_hybrid's_share_of_exact_exchange": 0.201, "space_group": {"r²SCAN+rVV10": "Pm, with a polar distortion", "PBEsol": "Pm, with a polar distortion", "LDA": "Pm, with a polar distortion"}, "a_b_c_A": {"r²SCAN+rVV10": [4.191, 4.166, 4.199], "LDA": [4.146, 4.118, 4.158]}, "angles_deg": {"r²SCAN+rVV10": [90.0, 90.3, 90.0], "LDA": [90.0, 90.3, 90.0]}, "volume_per_formula_unit_A3": {"r²SCAN+rVV10": 73.31, "LDA": 70.97}, "mean_polar_shift_of_Zr_along_a_b_c_A": {"r²SCAN+rVV10": [-0.044, 0.0, 0.062], "LDA": [-0.042, 0.0, 0.063]}, "polarisation_of_the_ions'_shifts_by_formal_charges_uC_per_cm2": {"r²SCAN+rVV10": 15.6, "LDA": 15.9}, "mean_angle_at_the_anions_that_join_octahedra_deg": {"r²SCAN+rVV10": 170.7, "LDA": 169.5}, "what_explains_them_in_r²SCAN+rVV10": {"by_element": {"Ba": {"mean_bond_A": 2.922, "shortest_bond_A": 2.736, "coordination": 11.2, "largest_shift_A": 0.2}, "K": {"mean_bond_A": 2.977, "shortest_bond_A": 2.886, "coordination": 11.0, "largest_shift_A": 0.09}, "Bi": {"mean_bond_A": 2.353, "shortest_bond_A": 2.3, "coordination": 4.9, "largest_shift_A": 0.71}, "Zr": {"mean_bond_A": 2.098, "shortest_bond_A": 2.016, "coordination": 5.9, "largest_shift_A": 0.14}, "O": {"largest_shift_A": 0.37}}, "framework's_bonds": {"ideal": 48, "lost": 0, "new": 0}, "valence_edge": {"over_the_mean_potential_at_the_oxygen_cores_eV": 121.89, "elements'_shares": {"O": 0.99}}, "conduction_edge": {"over_the_mean_potential_at_the_oxygen_cores_eV": 125.67, "elements'_shares": {"Zr": 0.85, "O": 0.08, "Ba": 0.05}}}, "changes": {"from": "perovskite BaZrO₃, stress-free", "1000 over the mean static permittivity": {"r²SCAN+rVV10": 4.4, "LDA": 3.6, "methods_agree_on_the_sign": "yes"}, "the permittivity between fields of ±1 MV/cm along the most polarisable axis": {"r²SCAN+rVV10": -7.1, "LDA": -8.1, "methods_agree_on_the_sign": "yes"}, "the gap, in eV": {"r²SCAN+rVV10": 0.04, "LDA": 0.0, "HSE06": 0.05, "dielectric-dependent hybrid": 0.04, "methods_agree_on_the_sign": "too close to tell"}}, "r²SCAN+rVV10_structure": {"cell_A": [[8.382, 0.0, -0.02], [0.0, 8.331, 0.0], [-0.02, 0.0, 8.398]], "fractional_positions": {"Ba": "0.9910 0.0000 0.9976; 0.9945 0.0000 0.5063; 0.9907 0.5000 0.5161; 0.5029 0.0000 0.5116; 0.5077 0.5000 0.9924; 0.5055 0.5000 0.5100", "K": "0.9924 0.5000 0.9925", "Bi": "0.4496 0.0000 0.0607", "Zr": "0.2424 0.2596 0.2546; 0.2505 0.2489 0.7529; 0.2424 0.7404 0.2546; 0.2505 0.7511 0.7529; 0.7512 0.2501 0.2485; 0.7485 0.2484 0.7552; 0.7512 0.7499 0.2485; 0.7485 0.7516 0.7552", "O": "0.2643 0.2167 0.0010; 0.0021 0.2667 0.2508; 0.2468 0.0000 0.2442; 0.2534 0.2618 0.4963; 0.0022 0.2431 0.7451; 0.2536 0.0000 0.7265; 0.2643 0.7833 0.0010; 0.0021 0.7333 0.2508; 0.2876 0.5000 0.2320; 0.2534 0.7382 0.4963; 0.0022 0.7569 0.7451; 0.2474 0.5000 0.7627; 0.7507 0.2533 0.9998; 0.4992 0.2062 0.2394; 0.7776 0.0000 0.2483; 0.7490 0.2496 0.4969; 0.5006 0.2608 0.7418; 0.7550 0.0000 0.7397; 0.7507 0.7467 0.9998; 0.4992 0.7938 0.2394; 0.7151 0.5000 0.2544; 0.7490 0.7504 0.4969; 0.5006 0.7392 0.7418; 0.7542 0.5000 0.7405"}}, "notes_on_the_results": {"doubts": ["In r²SCAN+rVV10, PBEsol and the LDA the cell is polar, so its permittivity may be a frozen ferroelectric's, and far from that at room temperature."]}, "run_times": ["a search with the learned potential PET-MAD (40 atoms): 182 s on 16 vCPUs (AMD EPYC).", "PBEsol relaxation in VASP, 4 runs (40 atoms): 383 to 502 s each on 32 vCPUs (AMD EPYC, Intel Xeon).", "PBEsol forces on displaced atoms in VASP, 8 runs (40 atoms): 1,372 to 3,918 s each on 32 vCPUs (AMD EPYC, Intel Xeon).", "r²SCAN+rVV10 relaxation in VASP (40 atoms): 1,934 s on 32 vCPUs (AMD EPYC).", "PBEsol permittivity and Born charges by perturbation theory in VASP, 2 runs (40 atoms): 2,976 to 5,106 s each on 32 vCPUs (Intel Xeon).", "r²SCAN+rVV10 forces on displaced atoms in VASP, 7 runs (40 atoms): 812 to 2,423 s each on 32 vCPUs (AMD EPYC, Intel Xeon).", "r²SCAN+rVV10 relaxation under constant forces in VASP, 2 runs (40 atoms): 1,009 to 1,520 s each on 32 vCPUs (Intel Xeon).", "r²SCAN+rVV10 levels on a fine mesh in VASP (40 atoms): 1,424 s on 32 vCPUs (AMD EPYC).", "PBEsol relaxation under constant forces in VASP (40 atoms): 525 s on 32 vCPUs (Intel Xeon).", "PBEsol levels on a fine mesh in VASP, 2 runs (40 atoms): 1,138 to 1,413 s each on 32 vCPUs (Intel Xeon).", "LDA relaxation in VASP (40 atoms): 700 s on 32 vCPUs (AMD EPYC).", "LDA forces on displaced atoms in VASP, 2 runs (40 atoms): 1,330 to 1,919 s each on 32 vCPUs (AMD EPYC).", "LDA permittivity and Born charges by perturbation theory in VASP (40 atoms): 3,274 s on 32 vCPUs (Intel Xeon).", "LDA relaxation under constant forces in VASP (40 atoms): 481 s on 32 vCPUs (Intel Xeon).", "LDA levels on a fine mesh in VASP (40 atoms): 653 s on 32 vCPUs (AMD EPYC).", "HSE06 single point in VASP (40 atoms): 1,021 s on 32 vCPUs (Intel Xeon).", "dielectric-dependent hybrid single point in VASP (40 atoms): 1,070 s on 32 vCPUs (Intel Xeon)."]}